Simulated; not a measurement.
{"formula": "Sr2LaF7", "space_group": "P3m1", "property": "relaxed structure and formation energy", "method": {"name": "r²SCAN", "program": "dft", "known_error": "On oxides and halides in our tests, it missed measured formation enthalpies by 0.07 eV per atom and volumes by 1% on average. Its competing phases and elements may have used one too. Put on one zero, their energies agreed within 0.13 meV per atom in nine of ten, but about one magnetic run in fifty ended in another state."}, "notes": ["A learned potential took the relaxation's first steps, and DFT finished it. No distortion of lower symmetry was looked for, except any that an order of spins or orbitals brings, so the crystal may be unstable against one.", "The hull is built from a list of measured and predicted phases of these elements, in the same method. Most of those were relaxed by a learned potential and then loosely by DFT, which in a few left the potential's cell as it was.", "A label such as Sr1 counts that element's sites, in the structure's order.", "The formation energy is relative to fcc Sr (ferromagnetic in r²SCAN, unlike the real metal; the moments lower that metal by about 8 meV per Sr atom), double hcp La and F₂ molecules.", "The gap of a halide in r²SCAN is typically 25 to 35% too narrow, by our tests."], "structure": {"cell": {"a": 4.104, "c": 10.17}, "sites": [["Sr", "1a", 0, 0, 0], ["Sr", "1b", "1/3", "2/3", 0.3318], ["La", "1c", "2/3", "1/3", 0.6493], ["F", "1a", 0, 0, 0.2393], ["F", "1a", 0, 0, 0.5213], ["F", "1a", 0, 0, 0.7627], ["F", "1b", "1/3", "2/3", 0.0791], ["F", "1b", "1/3", "2/3", 0.6272], ["F", "1c", "2/3", "1/3", 0.4062], ["F", "1c", "2/3", "1/3", 0.901]], "relaxed_in": "r²SCAN", "before_relaxation": {"source": "a calculated one from the Alexandria database", "space_group": "P3m1", "cell": {"a": 4.137, "c": 10.318}, "sites": [["Sr", "1a", 0, 0, 0], ["Sr", "1b", "1/3", "2/3", 0.3315], ["La", "1c", "2/3", "1/3", 0.6515], ["F", "1a", 0, 0, 0.2396], ["F", "1a", 0, 0, 0.5251], ["F", "1a", 0, 0, 0.7649], ["F", "1b", "1/3", "2/3", 0.0801], ["F", "1b", "1/3", "2/3", 0.6344], ["F", "1c", "2/3", "1/3", 0.4091], ["F", "1c", "2/3", "1/3", 0.9016]]}}, "values": {"formation_energy_eV_per_atom": -4.301, "energy_above_hull_meV_per_atom": 46, "cohesive_energy_eV_per_atom": 5.67, "band_gap_eV": 6.42, "gap_is_direct": false, "least_direct_gap_eV": 6.44, "density_g_per_cm3": 5.01, "volume_Å3_per_atom": 14.83, "magnetic_order": "none", "dimensions_of_bonding": 3, "is_polar": true, "nearest_neighbours_Å": {"La–F": 2.38, "Sr–F": 2.41, "F–F": 2.45}, "neighbours": {"Sr1": "8 F at 2.41 to 2.57 Å [SrF₈ cube]", "Sr2": "11 F (7 at 2.49 to 2.57 and 4 at 3.00 to 3.05 Å)", "La": "11 F at 2.38 to 2.70 Å", "F1 and F4": "4 Sr at 2.43 to 2.57 Å", "F2": "1 F at 2.45 Å, 3 La at 2.70 Å and 3 Sr at 3.05 Å", "F3": "1 Sr at 2.41 Å and 3 La at 2.64 Å", "F5": "3 La at 2.38 Å and 1 Sr at 3.00 Å", "F6 and F7": "1 La at 2.47 to 2.56 Å and 3 Sr at 2.49 to 2.57 Å"}, "lowest_mixture_of_other_formulas": [{"formula": "SrF2", "space_group": "Fm-3m", "share_of_atoms": 0.6, "formation_energy_eV_per_atom": -4.24, "structure_is_from": "the Materials Project"}, {"formula": "LaF3", "space_group": "P-3c1", "share_of_atoms": 0.4, "formation_energy_eV_per_atom": -4.508, "structure_is_from": "the Materials Project"}], "energy_above_that_mixture_meV_per_atom": 46}, "notes_on_the_results": {"notes": ["Through its 8 F, Sr1 shares edges with 9 Sr and 3 La. Through its 11 F, Sr2 shares faces with 6 Sr and 3 La, edges with 3 Sr, and corners with 3 La. Through its 11 F, La shares faces with 3 Sr and 6 La, edges with 3 Sr, and corners with 3 Sr.", "Another structure of this formula, one from the Materials Project in space group R3m, lies 21 meV per atom above the crystal.", "No moments survive from a start with parallel spins.", "The band gap is indirect, from Γ to K. The least direct gap lies at a point near k = (0.37, 0, 0). Here k is in the reciprocal axes of the conventional cell."]}, "run_times": {"relaxation_and_ground_state": ["The learned potential PET-MAD, first guess at the structure, which DFT may not use (10 atoms): 15 s on 4 vCPUs (AMD EPYC).", "r²SCAN single point, 2 runs (10 atoms): 11 s (72 k-points, spin-polarised) and 13 s (243 k-points) on 4 vCPUs (AMD EPYC).", "r²SCAN relaxation (10 atoms, 72 k-points, 5 steps): 11 s on 4 vCPUs (AMD EPYC).", "r²SCAN single point with band energies, 2 runs (10 atoms, 72 k-points): 13 s (bands at 39 k-points) and 14 s (bands at 58 k-points) on 4 vCPUs (AMD EPYC).", "Together these used 5.1 vCPU-minutes."]}}